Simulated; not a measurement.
{"material": "amorphous Si₈₆C₁₄ at 2.431 g/cm³", "family": "covalent amorphous films", "design": {"base": "Si", "second": "C", "second_percent": 14, "third": null, "third_percent": 0, "fourth": null, "fourth_percent": 0, "packing": 102}, "nominal_atomic_percent": {"C": 14.0, "Si": 86.0}, "method": "One cell of this glass, which learned potentials quenched from the melt and DFT then relaxed. One cell's values scatter about the glass's. Springs hindered gas molecules from forming while it was hot, and where there is Si they also hinder any O from bonding to C or H. The density is an input. So fast a quench leaves far more dangling bonds than a real film has, and the composition may really crystallise or unmix. VASP then calculated the cells in r²SCAN+rVV10 at one k-point, without spin. A learned potential proposes how the ions follow a strain or a field, and directions in which it slides are pinned. That can leave one cell's modulus a fifth too high. The moduli are Voigt's averages, an upper bound. Neighbours are counted within 0.4 Å of the sum of their covalent radii but not across four-membered rings, and their means are over the atoms other than hydrogen. The mean bond length averages each kind of bond's median, and leaves out bonds to hydrogen. The formation energy is from the elements' crystals and molecules, with no correction. The electrons' responses are plain r²SCAN's. The spectrum is of independent electrons on a finer mesh, with the empty bands raised by HSE06's shift. The index is at 633 nm, from ε∞ in a finite field, with that spectrum's dispersion.", "check_against_measurements": {"summary": "Against measurements on deposited films, at their measured densities, this method's mean error, and its root-mean-square error in a change, were: Young's modulus 15% high and 31% (9 cases, and 4 with no value); index 31% high and 76% (10 cases, and 7 with no value); dielectric constant κ 4% low and 23% (13 cases, and 1 with no value). Over amorphous materials of all sorts, they were 1% high and 2% for 50 bond lengths, and 1% high and 13% for 53 coordination numbers. The index did no better than predicting no change. No formation energy or thermal conductivity was compared.", "properties": {"Young's modulus": {"bar": "missed, with an error in a change of 31%, against a bar of 22% and 143% for predicting no change", "least_change_taken_as_resolved": "37%"}, "dielectric constant κ": {"bar": "missed, with an error in a change of 23%, against a bar of 15% and 40% for predicting no change", "least_change_taken_as_resolved": "27%"}, "mean bond length": {"bar": "missed, with an error in a change of 2.7% among films, against a bar of 2% and 22% for predicting no change", "least_change_taken_as_resolved": "4%"}, "mean coordination number": {"bar": "missed, with an error in a change of 13% (15% among films), against a bar of 10% and 69% for predicting no change", "least_change_taken_as_resolved": "17%"}}, "failed": {"refractive index": "an error in a change of 76%, against a bar of 3.5% and 18% for predicting no change"}}, "atoms_in_the_cell": {"C": 14, "Si": 86}, "density_g_per_cm3": 2.431, "youngs_modulus_gpa": 122.12, "mean_coordination": 3.9, "mean_bond_length_angstrom": 2.244, "formation_energy_ev_per_atom": 0.318, "pressure_gpa": -0.985, "bulk_modulus_gpa": 83.964, "shear_modulus_gpa": 48.553, "failures": [], "structure_from_the_learned_potential": {"cubic_cell_side_angstrom": 12.084, "positions_angstrom": {"C": [[9.259, 7.521, 0.31], [1.873, 3.065, 2.861], [9.413, 3.652, 0.548], [10.912, 9.966, 3.369], [0.211, 3.165, 0.206], [11.509, 0.836, 3.25], [9.96, 1.526, 11.133], [11.813, 5.941, 1.223], [11.774, 7.457, 10.462], [10.994, 3.726, 3.123], [0.008, 10.51, 9.711], [0.421, 2.771, 5.686], [12.073, 8.886, 0.622], [2.344, 9.145, 11.224]], "Si": [[9.611, 1.043, 2.947], [9.3, 0.486, 9.728], [2.273, 7.147, 6.378], [9.865, 3.438, 10.799], [7.012, 10.317, 7.688], [7.205, 8.256, 8.968], [10.573, 8.259, 3.762], [4.68, 10.362, 6.872], [4.373, 5.314, 0.464], [2.25, 6.739, 3.945], [5.787, 4.224, 2.067], [5.131, 7.144, 9.404], [5.759, 6.461, 5.73], [7.125, 11.5, 9.747], [5.404, 1.94, 11.157], [1.822, 3.527, 1.05], [2.683, 9.04, 7.727], [2.28, 3.082, 5.874], [7.29, 9.655, 4.084], [6.128, 3.009, 5.69], [10.442, 7.445, 5.927], [5.378, 1.941, 2.544], [2.799, 11.022, 11.391], [8.677, 6.489, 8.389], [1.877, 1.187, 8.578], [0.943, 12.054, 10.296], [9.566, 3.301, 7.237], [2.312, 11.717, 1.546], [0.455, 9.133, 10.889], [8.986, 11.228, 6.529], [8.122, 4.498, 1.607], [0.147, 6.351, 7.125], [11.062, 7.311, 0.169], [1.169, 6.29, 10.464], [2.764, 0.84, 5.107], [11.003, 5.194, 4.281], [1.847, 8.363, 0.837], [4.112, 8.129, 3.087], [10.909, 7.311, 8.812], [2.774, 4.375, 4.002], [10.493, 9.397, 7.302], [12.065, 0.099, 1.587], [9.964, 1.049, 7.578], [8.263, 9.622, 10.567], [8.965, 9.297, 0.658], [5.18, 2.617, 7.803], [2.986, 7.994, 9.874], [11.773, 1.396, 11.77], [0.178, 4.05, 10.575], [6.991, 9.524, 1.786], [5.549, 11.064, 0.958], [2.197, 3.23, 9.657], [0.984, 11.53, 5.983], [8.176, 6.278, 5.947], [11.526, 4.252, 6.316], [8.237, 11.796, 4.374], [6.274, 1.008, 4.51], [10.207, 10.42, 9.469], [5.141, 4.644, 4.281], [11.025, 10.119, 1.542], [4.112, 0.443, 8.103], [3.556, 3.3, 11.61], [9.013, 1.77, 0.694], [8.504, 4.212, 9.093], [0.185, 2.528, 3.759], [0.597, 10.098, 7.878], [11.097, 4.161, 1.297], [3.973, 10.516, 2.706], [7.762, 6.495, 0.442], [5.329, 8.706, 5.076], [4.824, 11.929, 10.302], [8.252, 3.967, 5.511], [0.001, 6.711, 2.957], [4.19, 6.12, 7.429], [9.162, 3.362, 3.459], [6.041, 5.602, 10.94], [2.995, 1.518, 2.821], [0.153, 1.356, 6.924], [4.557, 11.548, 4.833], [6.305, 7.346, 2.174], [3.311, 3.983, 7.77], [6.342, 3.526, 9.678], [1.661, 5.917, 0.683], [6.647, 1.082, 0.809], [11.612, 11.32, 4.223], [8.269, 7.541, 3.84]]}}, "structure_relaxed_by_dft": {"cubic_cell_side_angstrom": 12.084, "positions_angstrom": {"C": [[9.288, 7.534, 0.385], [1.87, 3.063, 2.854], [9.411, 3.65, 0.538], [10.907, 9.986, 3.334], [0.214, 3.173, 0.195], [11.507, 0.841, 3.238], [9.957, 1.54, 11.092], [11.833, 5.949, 1.246], [11.797, 7.451, 10.483], [10.98, 3.745, 3.141], [12.073, 10.522, 9.698], [0.413, 2.75, 5.696], [0.0, 8.923, 0.619], [2.364, 9.158, 11.22]], "Si": [[9.602, 1.059, 2.922], [9.291, 0.498, 9.687], [2.273, 7.127, 6.375], [9.869, 3.459, 10.785], [6.992, 10.289, 7.683], [7.209, 8.244, 8.959], [10.594, 8.27, 3.749], [4.695, 10.24, 6.862], [4.386, 5.335, 0.457], [2.231, 6.712, 3.947], [5.778, 4.206, 2.056], [5.153, 7.119, 9.43], [5.733, 6.387, 5.767], [7.099, 11.51, 9.718], [5.376, 1.976, 11.132], [1.812, 3.55, 1.048], [2.68, 9.014, 7.742], [2.275, 3.065, 5.885], [7.256, 9.631, 4.077], [6.124, 2.98, 5.682], [10.494, 7.408, 5.896], [5.352, 1.928, 2.572], [2.83, 11.041, 11.36], [8.692, 6.483, 8.364], [1.849, 1.215, 8.552], [0.952, 12.066, 10.271], [9.569, 3.318, 7.231], [2.313, 11.724, 1.526], [0.458, 9.153, 10.881], [8.974, 11.222, 6.485], [8.105, 4.453, 1.628], [0.18, 6.346, 7.128], [11.076, 7.322, 0.2], [1.224, 6.312, 10.516], [2.764, 0.835, 5.12], [11.022, 5.205, 4.326], [1.838, 8.403, 0.841], [4.158, 8.082, 3.166], [10.95, 7.271, 8.826], [2.768, 4.355, 4.011], [10.464, 9.404, 7.255], [12.069, 0.121, 1.555], [9.938, 1.064, 7.546], [8.255, 9.642, 10.546], [8.958, 9.333, 0.614], [5.185, 2.642, 7.808], [3.022, 7.983, 9.887], [11.775, 1.412, 11.751], [0.181, 4.091, 10.581], [6.993, 9.552, 1.742], [5.554, 11.118, 1.099], [2.177, 3.252, 9.664], [0.994, 11.515, 5.962], [8.119, 6.26, 5.979], [11.549, 4.245, 6.336], [8.233, 11.771, 4.308], [6.275, 0.964, 4.532], [10.185, 10.412, 9.428], [5.133, 4.607, 4.269], [11.0, 10.16, 1.495], [4.061, 0.489, 7.978], [3.542, 3.327, 11.617], [9.042, 1.753, 0.682], [8.51, 4.224, 9.091], [0.174, 2.533, 3.755], [0.583, 10.086, 7.85], [11.101, 4.169, 1.306], [3.909, 10.462, 2.739], [7.817, 6.483, 0.54], [5.353, 8.612, 5.142], [4.781, 12.014, 10.173], [8.241, 3.957, 5.508], [0.001, 6.728, 2.97], [4.172, 6.106, 7.457], [9.147, 3.352, 3.462], [6.105, 5.626, 10.985], [2.981, 1.51, 2.827], [0.127, 1.331, 6.919], [4.537, 11.521, 4.875], [6.356, 7.366, 2.255], [3.283, 3.984, 7.782], [6.343, 3.561, 9.678], [1.69, 5.94, 0.739], [6.614, 1.11, 0.784], [11.624, 11.325, 4.201], [8.306, 7.532, 3.92]]}}, "run_times": ["melt and quenches on learned NEPs in LAMMPS, and an anneal on PET-MAD-S 1.6, 6 runs (100 atoms): 2,074 to 4,431 s each on 4 vCPUs (AMD EPYC, Intel Xeon).", "r²SCAN+rVV10 relaxation in VASP, 6 runs (100 atoms): 226 to 818 s each on 16 vCPUs (AMD EPYC, Intel Xeon).", "r²SCAN response to a field in VASP, with no result: 65 s on 16 vCPUs (AMD EPYC).", "r²SCAN+rVV10 elastic constants in VASP, 6 runs (100 atoms): 571 to 1,199 s each on 16 vCPUs (AMD EPYC, Intel Xeon).", "HSE06 levels in VASP, 4 runs (100 atoms): 91 to 153 s each on 16 vCPUs (AMD EPYC, Intel Xeon).", "r²SCAN optical spectrum in VASP, 4 runs (100 atoms): 408 to 530 s each on 16 vCPUs (AMD EPYC, Intel Xeon).", "r²SCAN response to a field in VASP, 3 runs (100 atoms): 971 to 2,398 s each on 16 vCPUs (AMD EPYC, Intel Xeon).", "r²SCAN+rVV10 force constants in VASP, 3 runs (100 atoms): 416 to 582 s each on 16 vCPUs (AMD EPYC, Intel Xeon)."]}